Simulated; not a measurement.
{"formula": "Y3Zn3Si", "space_group": "Imm2", "property": "magnetic ground state among collinear orders", "method": {"name": "r²SCAN", "program": "our DFT code", "known_error": "On metals with no moment on V to Ni or in an f shell in our tests, it told rightly whether a magnet has a net moment or is an antiferromagnet in 4 of 7, gave moments to 7 of 18 that have no magnetic order, and made weak magnets' moments several times too large. Its competing phases and elements may have used any of our builds. Put on one zero, their energies agreed within 0.13 meV per atom in nine of ten, but about one magnetic run in fifty ended in another state."}, "notes": ["The moments are spins alone, and a site's is that within a sphere whose radius is about 0.4 of its atom's shortest bond.", "A label such as Y1 counts that element's sites, in the structure's order.", "The polarisation is averaged over about 0.1 eV.", "r²SCAN can give a metal moments that are too large, or that the real one lacks, and can choose the wrong order."], "caution": "Some of these results are doubtful; see the notes after them.", "structure": {"cell": {"a": 4.022, "b": 4.093, "c": 18.699}, "sites": [["Y", "2a", 0, 0, 0], ["Y", "2a", 0, 0, 0.3744], ["Y", "2b", 0, 0.5, 0.1789], ["Zn", "2a", 0, 0, 0.5463], ["Zn", "2a", 0, 0, 0.8248], ["Zn", "2b", 0, 0.5, 0.7486], ["Si", "2b", 0, 0.5, 0.6203]], "relaxed_in": "r²SCAN", "starting_structure": "a calculated one from the Alexandria database"}, "values": {"magnetic_order": "ferromagnetic", "kind_of_order_is_decided_in_this_method": false, "net_moment_μB_per_formula_unit": 0.85, "magnetisation_T": 0.064, "site_moments_μB": {"Y1": 0.15, "Y2": 0.15}, "spin_polarisation_at_fermi_level_percent": 7, "list_of_orders": [{"order": "parallel spins", "energy_meV_per_magnetic_atom": 0}, {"order": "no moments", "energy_meV_per_magnetic_atom": 28}]}, "ground_state": {"method": "r²SCAN", "program": "our DFT code", "energy_above_hull_meV_per_atom": 64}, "repeats": [{"of": "relaxation and ground state", "report": ["VASP relaxed Y₃Zn₃Si again in r²SCAN, from our DFT code's structure but with its own starting spins, with VASP's own PAW files and energies of the elements. Our DFT code's values are in brackets.", "It has space group Imm2, with a = 4.020 Å (4.022 Å), b = 4.098 Å (4.093 Å), c = 18.685 Å (18.699 Å), and no atom shifted by more than 0.004 Å within the cell.", "Formation energy: −0.521 eV per atom (−0.515).", "Volume: 21.99 Å³ per atom (21.99).", "Gap: 0.00 eV (0.00).", "Net moment: 0.93 μB per formula unit (0.85).", "Largest site moment: 0.16 μB (0.15).", "Magnetism: undecided, since a rougher run with opposed spins, which are slight within the atomic spheres, ended near or below parallel spins and wasn't followed up. The results here are for the lowest of the other states, which is ferromagnetic, with a net moment of 0.93 μB per formula unit (μ₀M = 0.071 T). The moments within atomic spheres, whose radii are about 0.4 of each atom's shortest bond and so grow with it, are Y1 0.15, Y2 0.16 μB.", "No state is clearly lower than this one, of those found from 12 collinear starts. On the structure relaxed from parallel spins, rougher runs with fewer k-points give the states these energies in meV per magnetic atom: parallel, 0; no moments, +30. With each relaxed and with the full k-points, the best other state lies 22 meV per magnetic atom higher. One rougher run, whose opposed spins are slight within the atomic spheres, ended 2.8 meV per magnetic atom above parallel spins, and isn't counted among the other states. So parallel spins may lead by less or not at all, and no lead is counted. The atoms that count as magnetic here are 2/3 of the Y."], "run_times": {"this_calculation": ["VASP, r²SCAN single point, 10 runs: from 89 s (7 atoms, 35 k-points, spin-polarised, light settings) to 85 min (14 atoms, 80 k-points, spin-polarised, light settings) on 4 vCPUs, summing to 2.5 h.", "VASP, r²SCAN single point, 9 runs (spin-polarised): from 3.2 min (7 atoms, 8×8×8 k-mesh, light settings) to 68 min (28 atoms, 128 k-points, light settings) on 16 vCPUs, summing to 2.2 h.", "The learned potential PET-OMat, finite-difference Hessian to precondition DFT's relaxation, 4 runs (7 atoms): 8 to 10 s each on 4 vCPUs (AMD EPYC), summing to 36 s.", "VASP, r²SCAN relaxation, 4 runs (7 atoms, 4 steps): from 3.4 min (128 k-points) to 13 min (320 k-points, spin-polarised) on 16 vCPUs, summing to 32 min.", "VASP, r²SCAN single point with band energies (7 atoms, 320 k-points, bands at 156 k-points, spin-polarised): 11 min on 16 vCPUs (Intel Xeon).", "Together these used 57 vCPU-hours."]}}], "notes_on_the_results": {"notes": ["By their coarse meshes of k-points, the list's energies can be several meV off.", "The magnetic order is undecided, since a rougher run with opposed spins, which are slight within the atomic spheres, ended near or below parallel spins and wasn't followed up. The values are for the lowest of the other states.", "No state is clearly lower than this one, of those found from 11 collinear starts. The list's distances and energies, per magnetic atom, are from rougher runs with fewer k-points, on the structure relaxed from parallel spins. With the two compared states relaxed and with the full k-points, the best other state lies 19.1 meV per magnetic atom higher. One rougher run, whose opposed spins are slight within the atomic spheres, ended 2.7 meV per magnetic atom above parallel spins, and isn't counted among the other states. So parallel spins may lead by less or not at all. The atoms that count as magnetic here are 2/3 of the Y."]}}